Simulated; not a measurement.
{"formula": "SmAsTe", "space_group": "Pnma", "property": "electric field gradients and quadrupole couplings", "method": {"name": "r²SCAN+rVV10", "program": "our DFT code", "known_error": "In our tests on 74 crystals, 83 quadrupole couplings of various elements lay typically 10% from the measured ones, and within 25% four times in five, though small ones can be far off."}, "notes": ["The gradients are for atoms at rest. Vzz is the tensor's principal value of largest size. A coupling is the size of eQVzz/h, for the isotope's tabulated quadrupole moment Q (Stone, IAEA, INDC(NDS)-0833, 2021).", "Spin–orbit coupling is left out, which can move the gradients at and beside Te. In our tests it moved some heavy elements' by next to nothing, and Bi's in Bi₂Se₃ by over half.", "Any hyperfine field from the 4f moments of Sm is left out.", "The remaining notes are on the crystal's structure and ground state.", "Sm is calculated as trivalent, with its 4f electrons held in the core, so their moment and levels are left out. Its PAW file is pslibrary's, regenerated with an added f projector that was set by agreement with VASP.", "Sm's empty 4f level may really lie below the conduction band, and narrow the gap.", "Without spin–orbit coupling, a narrow gap in r²SCAN+rVV10 of a compound of Sb, Te, Hg or Tl can be too wide as well as too narrow.", "The ground state's values with spin–orbit coupling are our DFT code's without it, plus the changes that VASP finds in r²SCAN, since our DFT code can't add it with our PAW files that hold 4f electrons in the core."], "caution": "The crystal's structure or ground state is in some doubt; see the notes after the results.", "values": {"sites": {"Sm": {"Vzz_1e21_V_per_m2": null}, "As": {"Vzz_1e21_V_per_m2": -28.1, "asymmetry": 0.37, "Vzz_axis": "at 89° to its shortest bond (to As)", "isotope": "75As", "quadrupole_coupling_size_MHz": 212, "highest_NQR_line_MHz": 108}, "Te": {"Vzz_1e21_V_per_m2": 5.56, "asymmetry": 0.29}}}, "structure": {"cell": {"a": 7.636, "b": 4.085, "c": 10.048}, "sites": [["Sm", "4c", 0.2285, 0.25, 0.1583], ["As", "4c", 0.0938, 0.25, 0.4613], ["Te", "4c", 0.0874, 0.25, 0.8516]], "relaxed_in": "r²SCAN+rVV10", "starting_structure": "a measured one from the Crystallography Open Database"}, "ground_state": {"method": "r²SCAN+rVV10", "program": "our DFT code", "energy_above_hull_meV_per_atom": 0, "magnetic_order_without_4f_moments": "none"}, "notes_on_the_results": {"notes": ["In 10²¹ V/m², Vzz comes out as −1.08 (asymmetry 0.63) at Sm. That isn't given as a value, since the 4f electrons are frozen as a round shell, which leaves out their own gradient.", "By Löwdin's projections, As's p orbital along the axis of Vzz holds 1.44 electrons, and the two across it 1.01 each on average. These counts move charge from anions to cations, so they compare only between sites with like neighbours, and to about 0.03 electron. In our tests such counts followed large changes of a gradient, but not always those of about 10%.", "The remaining notes are on the crystal's structure and ground state.", "Learned potentials relaxed some other structures of this formula and put them higher, and DFT didn't calculate them, so one may still be lower.", "The ground state's band edges weren't searched for again with spin–orbit coupling, so its gap with that may be too wide."]}, "run_times": {"this_property": ["Our DFT code, r²SCAN+rVV10 single point with electric field gradients (12 atoms, 120 k-points): 25 s on 4 vCPUs (AMD EPYC).", "Our DFT code, r²SCAN+rVV10 single point (12 atoms, 120 k-points): 41 s on 4 vCPUs (AMD EPYC).", "Together these used 4.4 vCPU-minutes."]}}